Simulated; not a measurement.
{"film": "amorphous Ga–Zn oxide (Ga:Zn = 5:1)", "defect": "an oxygen vacancy", "series": "Oxygen vacancies in amorphous Ga–Zn oxide (Ga:Zn = 5:1), from site to site", "method": "Plane-wave PAW DFT in our DFT code, at the one k-point (¼, ¼, ¼) and at the film's own fixed lattice. r²SCAN found the structures, with the middle of a smooth cutoff at 330 eV in the searches and then at 540 eV. HSE06, DD-PBE0 and HISS are single points at those structures, at 510 eV. DD-PBE0 has 1/ε∞ = 0.309 of exact exchange, by the film's calculated ε∞, and HISS is a double range-separated hybrid. An even number of electrons was relaxed without spin, and then tested for a lower magnetic state in r²SCAN, but in the hybrids only at saddles with a narrow gap. \"HSE06, relaxed\" is no single point, but has each structure converged again in HSE06. At each charge DFT relaxed starting structures about the site, and for a full shell that stayed there a learned potential proposed more. The lowest form at the site was taken, which needn't be the lowest in the cell. Where hops were searched, it then settled, step by step, into any lower minimum that it reaches with its electrons kept, either over less than 0.2 eV or, if that minimum is no hop away, by a way no higher than its lowest hop. Values are for the settled form unless they say otherwise. A vacancy lies at that O site of the perfect film which is left over when all O are matched to those by the least movement, so it can move while trapped electrons stay on some of the same metals. An ionised one often settles at another site, and its main level then includes that move. Annealing, which wasn't done, would let an ionised one find lower sites and the glass close up further about it, and so raise its levels. A formation energy has the Fermi level at the conduction edge, counts O from ½O₂ and H from ½H₂ at rest, and has Kumagai and Oba's correction for a charge's images. A level (q/q′) is the Fermi level at which those charges tie. Levels are counted from the same method's conduction edge in the perfect cell, with its atoms at rest, so a negative one is in the gap and a positive one in the band. That edge is at Γ, from a 2×2×2 mesh. Electrons that spread over more than a quarter of the atoms are the band's, and give no value. Atoms' shares and charges, lengths and harmonic wavenumbers are r²SCAN's. A free energy adds the ideal gas and three modes for each atom that comes or goes, and no other change in the film's vibrations or edges. To see whether the glass itself had relaxed, each full shell's form was undone, with any missing O put back in the best of up to 25 holes. A form one hop away wasn't, and may include such a gain. It's the end of one of the lowest few hops, and others may end lower. In, Ga and Zn count as bonded to O within 2.65, 2.35 and 2.5 Å, and to H within 2.45, 2.2 and 2.25. A bond to O is broken or made if it passes that by 0.15 Å on both sides. Coordinates are in Å from the O, the vacant site, the H or the middle of two H.", "film's_making": "The film is modelled by 8 cubic, periodic and stoichiometric cells of 174 atoms, with no surface and no hydrogen of their own. A learned potential cooled each from a melt, at 10 K/ps from 1,900 to 700 K, at no pressure. r²SCAN relaxed the cells to zero pressure, though a cube keeps a shear stress of about 1 GPa, and aged them: it put a vacancy (neutral, and +2) or a proton at each O, or a hydride beside each metal atom, relaxed, undid that and relaxed again, and kept any form that was over 0.04 eV lower with no O–O or metal–metal bond. A wider search can still find lower ones. A sputtered or ALD film isn't made so, and its structure may differ.", "known_errors": "At 34 sites r²SCAN's search was repeated with twice the effort and another seed. Of their 60 forms, 49 kept their energy within 0.05 eV. Seven came out lower, by up to 0.4 eV (about 30% of r²SCAN's gap), and four higher, by up to 0.75. Forms in five compositions were relaxed again in cells eight times as large, in r²SCAN at the lower cutoff and with no new search. Some bare vacancies then gave their electrons to the band, and fell by 0.4 to 1.5 eV (30% of r²SCAN's gap or more), so the small cell can hold forms that a film wouldn't. They were all three neutral ones whose filled level lay within 0.3 eV of the conduction edge, three of 13 from there to 0.7, and seven of nine at +1 within 0.6, but none of 13 deeper forms. With electrons kept at the defect, 39 levels moved by 0.05 eV (root mean square; 4% of that gap), and 81 formation energies by 0.06, but 20 others, in which more than five atoms move over 0.5 Å, by 0.18 (15%). At the same structures, 16 r²SCAN levels differed in VASP by 0.04 eV, and 40 formation energies by 0.07 (root mean squares; 3 and 5% of the gap). From each method's conduction edge, 29 levels lay on average 0.57 eV higher in r²SCAN than in the RPA with G₀W₀'s edge, and 0.40 higher in HSE06 (19 and 14% of G₀W₀'s gap). DD-PBE0's and HISS's differed from the RPA's by 2 and 5% of it (root mean squares), though their gaps are 17% wider. Where the ionised vacancy barely stays at its site, how far it settles depends on the search. ", "lab_check": "We found no measured thermodynamic level or formation energy of this defect in an amorphous film, so those and their trends with composition are unchecked. In crystalline ZnO, each method makes the vacancy deep, with no stable +1 charge, as is observed. Its filled level's depth there was 32% (1.0 eV) less than its absorption peak's energy in HSE06, which misses our bar of 0.8 eV, and 9 to 11% less in DD-PBE0 and HISS. With no bar set, 53 neutral vacancies' filled levels in amorphous InGaZnO₄ were compared with the mean optical depths of states in two sorts of transistor, which were put down to vacancies only by comparison with DFT. On average HSE06's were 17 and 31% too shallow, DD-PBE0's 36 and 13% too deep, and HISS's within 15%. HSE06's gap of amorphous InGaZnO₄ is 21% under measured ones, and DD-PBE0's and HISS's are 8 to 9% over.", "cell": {"atoms": "Ga60 Zn12 O102", "side_Å": 12.83, "film's_density_g/cm³": 5.2}, "site": "cell 3, site 162 (Ga3), an O that was chosen at random, apart from its cell's others", "that_O_in_the_perfect_film": {"its_metals_(and_how_many_O_each_has)": "Ga at 1.87 Å (5 O), Ga at 1.93 Å (5 O), Ga at 1.95 Å (5 O)", "Bader_charge_e": -1.34, "electron's_potential_energy_over_the_mean_at_O_eV": 0.28, "atoms_within_3.5_Å_xyz": "O 0.00 0.00 0.00; Ga 1.07 1.16 1.02; Ga -1.49 -0.01 -1.23; Ga -0.47 -1.83 0.51; O 1.02 -2.27 -0.62; O -2.27 -1.28 -0.04; O 1.31 2.31 -0.66; O 1.20 -0.13 2.47; O -2.38 1.49 -0.57; Zn 2.31 -1.05 -1.33; O -0.27 2.41 1.71; Ga -1.97 1.94 1.14; O -0.75 1.33 -2.58; Ga 1.05 1.83 -2.38; O -1.22 -1.93 2.23; O -2.09 0.65 2.47; O -1.73 -0.94 -2.82; O 2.18 0.35 -2.70"}, "cell's_gap_eV": {"r²SCAN": 2.12, "HSE06": 3.35, "DD-PBE0": 4.66, "HISS": 4.3, "HSE06, relaxed": 3.4}, "calculated_static_permittivity_in_the_correction": 11.0, "charges": [{"charge": "+2", "starting_structures": "30, of which 3 went to another place or bonding", "has_settled_at_another_O_site": {"its_metals_(and_how_many_O_each_has)": "Ga at 1.90 Å (5 O), Ga at 1.93 Å (5 O), Ga at 1.96 Å (5 O)", "Bader_charge_e": -1.31, "electron's_potential_energy_over_the_mean_at_O_eV": 0.54}, "from_the_chosen_site_Å": 2.6, "film's_change": {"furthest_move": "O by 2.26 Å", "move_over_0.5_Å": "3 O, 1 Zn and 2 Ga", "bonds_broken": "2 Ga–O and 1 Zn–O", "bonds_made": "3 Ga–O and 1 Zn–O"}, "atoms_within_3.5_Å_xyz": "Ga 0.96 1.39 -1.38; O 1.87 1.25 0.17; O 0.83 -0.44 2.33; Ga -0.84 0.44 2.33; Ga 2.31 -0.36 1.05; O -1.09 -2.21 -1.01; O -0.16 2.70 -0.64; O 0.55 0.33 -2.77; O 1.75 -2.29 0.77; Ga 0.46 -3.03 -0.42; Zn -0.20 -1.46 -2.77; O 0.08 2.05 2.61; Ga 0.26 3.14 1.09; O -1.81 -1.10 2.58", "formation_energy_eV": {"r²SCAN": 4.5, "HSE06": 4.86, "DD-PBE0": 6.01, "HISS": 5.88, "HSE06, relaxed": 4.91}, "of_which_the_images'_correction_in_r²SCAN_eV": 0.51, "a_lower_form_one_hop_away": {"hop": "the vacancy moves", "barrier_in_r²SCAN_eV": 0.6, "formation_energy_eV": {"r²SCAN": 3.74, "HSE06": 4.03, "DD-PBE0": 5.16, "HISS": 4.94, "HSE06, relaxed": 4.07}}, "formation_energy_at_the_chosen_site,_before_it_settles_eV": {"r²SCAN": 4.58, "HSE06": 4.92, "DD-PBE0": 6.1, "HISS": 6.0, "HSE06, relaxed": 4.97}}, {"charge": "+1", "starting_structures": "9, of which 6 gave electrons to the conduction band", "trapped_electrons": {"of_the_highest_filled_level": "Ga with 4 O has 24% (and gains 0.42 e), Ga with 4 O has 6% (and gains 0.11 e)", "closest_of_those_metals": "Ga–Ga at 3.50 Å, against 3.39 in the perfect film"}, "film's_change": {"furthest_move": "O by 0.39 Å"}, "trapped_electrons'_Kohn–Sham_level_eV": {"r²SCAN": -0.6, "HSE06": -1.06, "DD-PBE0": -2.11, "HISS": -1.47, "HSE06, relaxed": -1.2}, "formation_energy_eV": {"r²SCAN": 4.94, "HSE06": 5.07, "DD-PBE0": 5.73, "HISS": 5.87, "HSE06, relaxed": 5.1}, "of_which_the_images'_correction_in_r²SCAN_eV": 0.15}, {"charge": "0", "starting_structures": "43, of which 2 gave electrons to the conduction band", "trapped_electrons": {"of_the_highest_filled_level": "Ga with 3 O has 34% (and gains 1.01 e), Ga with 4 O has 9% (and gains 0.24 e)", "closest_of_those_metals": "Ga–Ga at 2.87 Å, against 3.60 in the perfect film"}, "film's_change": {"furthest_move": "O by 0.92 Å", "move_over_0.5_Å": "6 O, 2 Ga and 1 Zn", "bonds_broken": "2 Ga–O and 2 Zn–O", "bonds_made": "2 Ga–O and 1 Zn–O"}, "atoms_within_3.5_Å_xyz": "Ga -1.18 0.00 -1.15; Ga 0.89 1.36 0.30; O -1.77 -1.04 0.31; Ga -0.22 -1.78 1.08; O 0.90 -1.94 -0.53; O -2.27 1.47 -0.59; O 0.92 -1.01 2.42; Zn 2.31 -0.90 -1.33; O -0.28 2.48 1.44; O -0.69 1.33 -2.61; Ga -2.02 1.97 1.14; O 1.22 2.74 -1.05; O -1.66 -0.95 -2.70; O -2.09 0.76 2.56; O 2.45 2.18 1.11", "trapped_electrons'_Kohn–Sham_level_eV": {"r²SCAN": -1.25, "HSE06": -1.93, "DD-PBE0": -3.06, "HISS": -2.52, "HSE06, relaxed": -1.93}, "formation_energy_eV": {"r²SCAN": 4.35, "HSE06": 4.14, "DD-PBE0": 4.24, "HISS": 4.53, "HSE06, relaxed": 4.15}, "a_lower_form_one_hop_away": {"hop": "the vacancy moves", "barrier_in_r²SCAN_eV": 1.11, "formation_energy_eV": {"r²SCAN": 4.13, "HSE06": 3.92, "DD-PBE0": 3.96, "HISS": 4.11, "HSE06, relaxed": 3.92}}}], "level_(+2/0)_from_the_conduction_edge_eV": {"r²SCAN": -0.08, "HSE06": -0.36, "DD-PBE0": -0.89, "HISS": -0.67, "HSE06, relaxed": -0.38}, "that_level_with_the_lower_forms_one_hop_away_eV": {"r²SCAN": 0.2, "HSE06": -0.06, "DD-PBE0": -0.6, "HISS": -0.41, "HSE06, relaxed": -0.08}, "stable_charge_at_the_conduction_edge,_before_any_hop": {"r²SCAN": "0", "HSE06": "0", "DD-PBE0": "0", "HISS": "0", "HSE06, relaxed": "0"}, "those_methods_agree_on_it": true, "levels_with_every_charge_at_the_chosen_site_eV": {"(+2/0)": {"r²SCAN": -0.11, "HSE06": -0.39, "DD-PBE0": -0.93, "HISS": -0.74, "HSE06, relaxed": -0.41}, "(+2/+1)": {"r²SCAN": 0.36, "HSE06": 0.15, "DD-PBE0": -0.37, "HISS": -0.13, "HSE06, relaxed": 0.14}, "(+1/0)": {"r²SCAN": -0.59, "HSE06": -0.93, "DD-PBE0": -1.49, "HISS": -1.35, "HSE06, relaxed": -0.96}}, "correlation_energy_U_there,_the_second_electron's_level_less_the_first's_eV": {"r²SCAN": -0.95, "HSE06": -1.07, "DD-PBE0": -1.12, "HISS": -1.22, "HSE06, relaxed": -1.09}, "notes": ["At charge +1, in r²SCAN, the highest filled level lies over the conduction edge or within 0.6 eV of it, so in a larger cell the band may take its electrons.", "In r²SCAN, the other charge is the stable one after that hop."], "note_on_the_runs": "A run of rough relaxations has up to four, with the time of all and the steps of the longest.", "run_times": ["rough r²SCAN relaxations of a search, in our DFT code, 48 runs (173 to 174 atoms): 55 to 2,738 s each on 4 vCPUs (AMD EPYC, AMD EPYC 9755, Intel Xeon).", "relaxations with a learned potential, and not DFT, 2 runs (173 atoms): 6 to 9 s each on one shared H100.", "r²SCAN relaxation and single point, in our DFT code, 4 runs (173 atoms): 13 to 18 s each on one H100.", "single points in HSE06, DD-PBE0, HISS, with the search for lower states, in our DFT code, 5 runs (173 to 174 atoms): 37 to 136 s each on one H100.", "HSE06 relaxation and single point, in our DFT code, 5 runs (173 to 174 atoms): 20 to 54 s each on one H100.", "rough r²SCAN relaxations of a search, in our DFT code, 9 runs (173 atoms): 9 to 17 s each on one H100.", "the molecule O₂ in each method, in our DFT code (2 atoms): 44 s on one H200.", "r²SCAN force constants by finite differences, in our DFT code (174 atoms): 383 s on 8 vCPUs (AMD EPYC 9755).", "r²SCAN relaxation and single point, in our DFT code (174 atoms): 388 s on 8 vCPUs (Intel Xeon).", "single points in r²SCAN, HSE06, DD-PBE0, HISS, with the search for lower states, in our DFT code (174 atoms): 124 s on one H100.", "single points in HSE06, with the search for lower states, in our DFT code (174 atoms): 39 s on one H100."]}